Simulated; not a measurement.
{"formula": "NbVAl2", "space_group": "P4/mmm", "property": "electric field gradients and quadrupole couplings", "method": {"name": "r²SCAN", "program": "dft", "known_error": "In our tests on 74 crystals, none a known magnet or with a U, 83 quadrupole couplings lay typically 10% from the measured ones, but small ones can be far off, and in four salts with nearly degenerate d orbitals Fe's Mössbauer splittings were mostly 1.6 to 3 times too large."}, "notes": ["The gradients are for atoms at rest. Vzz is the tensor's principal value of largest size. A coupling is the size of eQVzz/h, for the isotope's tabulated quadrupole moment Q (Stone, IAEA, INDC(NDS)-0833, 2021).", "The gradients are those of the magnetic state, whose order, uneven filling of the orbitals or slight distortion can give a site a gradient or an asymmetry that the structure's symmetry forbids. Where it makes a site's atoms differ, the largest is given. An NQR line leaves out the hyperfine field of that order, which would split it.", "The remaining notes are on the crystal's structure and ground state.", "r²SCAN can give a metal moments that are too large, or that the real one lacks, and can choose the wrong order."], "caution": "Some of these results are doubtful; see the notes after them.", "values": {"sites": {"Nb": {"Vzz_1e21_V_per_m2": 5.83, "asymmetry": 0.0, "isotope": "93Nb", "quadrupole_coupling_size_MHz": 45.1, "highest_NQR_line_MHz": 7.52}, "V": {"Vzz_1e21_V_per_m2": 2.69, "asymmetry": 0.0, "isotope": "51V", "quadrupole_coupling_size_MHz": 3.39, "highest_NQR_line_MHz": 0.726}, "Al": {"Vzz_1e21_V_per_m2": -2.4, "asymmetry": 0.31, "Vzz_axis": "along c", "isotope": "27Al", "quadrupole_coupling_size_MHz": 8.51, "highest_NQR_line_MHz": 2.51}}}, "structure": {"cell": {"a": 3.894, "c": 4.108}, "sites": [["Nb", "1a", 0, 0, 0], ["V", "1c", 0.5, 0.5, 0], ["Al", "2e", 0, 0.5, 0.5]], "relaxed_in": "r²SCAN", "starting_structure": "a calculated one from the Alexandria database"}, "ground_state": {"method": "r²SCAN", "program": "dft", "energy_above_hull_meV_per_atom": 76, "magnetic_order": "antiferromagnetic"}, "notes_on_the_results": {"notes": ["By Löwdin's projections, Al's p orbital along the axis of Vzz holds 0.92 electrons, and the two across it 0.73 each on average. These counts move charge from anions to cations, so they compare only between sites with like neighbours, and to about 0.03 electron. In our tests an imbalance of under 0.2 electron followed the gradient poorly.", "At Nb and V, a coarser mesh of k-points may change the gradient by up to a quarter, or by 0.04 × 10²¹ V/m² where it is small."]}, "run_times": {"this_property": ["r²SCAN single point with electric field gradients, 2 runs (8 atoms, spin-polarised): 23 s (1,408 k-points) and 47 s (3,146 k-points) on 16 vCPUs (AMD EPYC).", "r²SCAN single point (8 atoms, 686 k-points, spin-polarised): 44 s on 4 vCPUs (AMD EPYC).", "Together these used 22 vCPU-minutes."]}}